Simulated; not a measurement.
{"title": "On YF₃(010), one Y atom takes 3 OCH₃ in exchange for the surface's halide", "sort": "ligand exchange", "process": "A model of a step in thermal atomic layer etching. Materials and reagents are varied systematically, so this pair needn't be a known or workable etch.", "surface": "YF₃(010). The reacting atom is one of the top Y atoms, chosen for its low coordination. It starts with 8 F as neighbours, of which no F is terminal.", "notation": "Each energy is that of its equation's right side less the left, so it's negative where energy is released. What isn't in square brackets is a gas.", "series": [{"series": "On fluorides and fluorinated surfaces, a metal atom takes 3 OCH₃ in exchange for the surface's halide", "what_changes": "the surface", "here": "YF₃(010)"}, {"series": "On YF₃(010), one Y atom takes 3 of an anionic ligand in exchange for the surface's halide", "what_changes": "the ligand", "here": "OCH₃"}, {"series": "On YF₃(010), one Y atom takes one OCH₃ after another", "what_changes": "their number", "here": 3}, {"series": "On fluorides and fluorinated surfaces, a metal atom takes as many OCH₃ as its valence", "what_changes": "the surface", "here": "YF₃(010)"}], "method": {"slab": "The slab was cut from the crystal, at r²SCAN+rVV10's lattice, as a stoichiometric and nonpolar one whose ending the learned potential PET-MAD chose. Both its sides were relaxed in r²SCAN+rVV10 before its lowest atoms were held. For this record DFT relaxed all but the 36 held atoms of the slab's 144 (Y₃₆F₁₀₈), in a periodic cell of 13.02 by 13.46 Å at 71° (1.66 nm²) that is 30 Å high.", "dft": "Plane-wave PAW DFT in our DFT code, with a cutoff of 570 eV (around which the plane waves fade out), the Γ point alone, Gaussian smearing of 0.02 eV and a dipole correction. Each gas is one molecule in a box, at the same cutoff. Structures were converged on r²SCAN+rVV10's own forces, to 0.03 eV/Å unless a doubt says otherwise, by our optimiser, in which a learned potential only chooses the next point. Each energy is then a single point with a search for lower electronic states, magnetic ones included. The values in HSE06-D3(BJ), rev-vdW-DF2, RPBE and ωB97M-V are such single points on r²SCAN+rVV10's structures, and not those methods' own minima or saddles. RPBE has no dispersion term, so can put a state that dispersion binds, as it does a large adsorbed molecule, far too high.", "search": "Each changed surface was searched with the potential PET-MAD-S 1.6, learned from r²SCAN without spin, with D3(BJ) added, in 432 to 480 relaxations from random starts, short hot dynamics, ligands placed anew and hops of anions. Only forms in which every ligand is whole and bonded to the reacting atom, and no other metal atom has moved by over 1.6 Å, were counted. Those counts include a deeper search, from new starts and with more moves of anions, for the surface with 2 OCH₃ on its Y atom and 2 F fewer, the surface with 3 OCH₃ on its Y atom and 3 F fewer and the surface without its Y atom and 3 F. The vacancy was also searched without the limit on moves, which gained 0.1 eV at most. Molecules' shapes and spins were searched with the learned potential OrbMol-v2. DFT relaxed the lowest one or few of each, and its own lowest is given. A lower form may exist.", "crystal": "The bulk crystal is YF₃ in the space group Pnma, relaxed in r²SCAN+rVV10, with a 4×3×5 mesh of k-points."}, "known_errors": ["This sort missed our check against the temperatures at which chlorosilanes and TiCl₄ begin to etch fluoride powders, which tests only an order. Over 17 cases, the energy of an atom's whole removal from one flat face in r²SCAN+rVV10 put 28 of 38 like pairs (74%) in the measured order, where the mark was 75% and chance gives 50%. Those cases rest on seven slabs, and no other ligand or sort of surface was tested.", "A search with twice the effort and another seed led DFT to a form of one of the changed surfaces over 0.1 eV lower in 11 of 46 repeated cases (by up to 1.33 eV). Those repeats were made without any deeper search. On halides, slabs with 1.5 to 2.1 times the atoms changed 12 cases' energies by 0.076 eV on average (2.1% of their mean size), and by at most 0.22. VASP, on the same structures and where it found the same total moments, changed 26 cases' energies by 0.035 eV on average (1.3% of their mean size), and by at most 0.18. A finer k-mesh changed 24 cases' energies by 0.007 eV on average (0.2% of their mean size), and by at most 0.08.", "With two or more ligands on the atom, one search alone can miss a far lower form. ", "Molecules and crystals passed our check of the changes between like cases, against measured or tabulated enthalpies, which include the vibrations that these energies lack. r²SCAN+rVV10's mean errors, with their shares of the enthalpies' mean size, were 0.17 eV (5%) for 19 sublimations of halides, 0.10 eV (9%) for 13 gaseous dimers and adducts, 0.31 eV (33%) for 9 gas reactions that each exchange two to four F for Cl (half of it from InF₃ alone) and 0.33 eV (35%) for 4 reactions that form gaseous acetylacetonates. In the first two groups its values mostly lie above the enthalpies. On r²SCAN+rVV10's structures the four shares were 4, 8, 50 and 52% in HSE06-D3(BJ); 11, 10, 39 and 46% in rev-vdW-DF2; 43, 42, 41 and 53% in RPBE; 4, 5, 35 and 24% in ωB97M-V.", "Energies are electronic ones, extrapolated to no smearing, with no zero-point, thermal or entropy terms and no spin–orbit coupling. They hold for this slab and coverage, and the slab's size wasn't varied for this case.", "These are differences between minima. No barrier was calculated, nor any decomposition of the ligands, and each gas is the one written molecule, though some would condense or form larger ones."], "values": [{"quantity": "energy to take up the last ligand from its acid", "definition": "[the surface with 2 OCH₃ on its Y atom and 2 F fewer] + CH₃OH → [the surface with 3 OCH₃ on its Y atom and 3 F fewer] + HF", "eV": {"r²SCAN+rVV10": 0.89, "HSE06-D3(BJ)": 0.88, "rev-vdW-DF2": 0.89, "RPBE": 1.42, "ωB97M-V": 0.88}, "agreement": "The 4 methods with dispersion agree on the sign, and span 0.01 eV, or 1% of r²SCAN+rVV10's value. RPBE, without dispersion, has the same sign as r²SCAN+rVV10."}, {"quantity": "energy for the atom to leave with its ligands", "definition": "[the surface with 3 OCH₃ on its Y atom and 3 F fewer] → [the surface without its Y atom and 3 F] + Y(OCH₃)₃", "eV": {"r²SCAN+rVV10": 6.41, "HSE06-D3(BJ)": 5.82, "rev-vdW-DF2": 5.41, "RPBE": 2.34, "ωB97M-V": 6.52}, "agreement": "The 4 methods with dispersion agree on the sign, and span 1.11 eV, or 17% of r²SCAN+rVV10's value. RPBE, without dispersion, has the same sign as r²SCAN+rVV10."}, {"quantity": "energy for the atom to leave as its plain halide", "definition": "[the starting surface] → [the surface without its Y atom and 3 F] + YF₃", "eV": {"r²SCAN+rVV10": 6.57, "HSE06-D3(BJ)": 5.97, "rev-vdW-DF2": 5.6, "RPBE": 3.51, "ωB97M-V": 6.66}, "agreement": "The 4 methods with dispersion agree on the sign, and span 1.06 eV, or 16% of r²SCAN+rVV10's value. RPBE, without dispersion, has the same sign as r²SCAN+rVV10."}, {"quantity": "energy of the whole removal from this site", "definition": "[the starting surface] + 3 CH₃OH → [the surface without its Y atom and 3 F] + Y(OCH₃)₃ + 3 HF", "eV": {"r²SCAN+rVV10": 8.34, "HSE06-D3(BJ)": 7.63, "rev-vdW-DF2": 7.29, "RPBE": 5.37, "ωB97M-V": 8.39}, "agreement": "The 4 methods with dispersion agree on the sign, and span 1.10 eV, or 13% of r²SCAN+rVV10's value. RPBE, without dispersion, has the same sign as r²SCAN+rVV10."}, {"quantity": "energy of the whole removal from the bulk crystal", "definition": "[one Y atom's share of the bulk crystal] + 3 CH₃OH → Y(OCH₃)₃ + 3 HF", "eV": {"r²SCAN+rVV10": 6.59, "HSE06-D3(BJ)": 6.16, "rev-vdW-DF2": 5.81, "RPBE": 4.48, "ωB97M-V": 6.55}, "agreement": "The 4 methods with dispersion agree on the sign, and span 0.78 eV, or 12% of r²SCAN+rVV10's value. RPBE, without dispersion, has the same sign as r²SCAN+rVV10."}, {"quantity": "energy to take up the last ligand from another reagent", "definition": "[the surface with 2 OCH₃ on its Y atom and 2 F fewer] + Si(CH₃)₃(OCH₃) → [the surface with 3 OCH₃ on its Y atom and 3 F fewer] + SiF(CH₃)₃", "eV": {"r²SCAN+rVV10": 0.34, "HSE06-D3(BJ)": 0.37, "rev-vdW-DF2": 0.39, "RPBE": 0.8, "ωB97M-V": 0.36}, "agreement": "The 4 methods with dispersion agree on the sign, and span 0.05 eV, or 15% of r²SCAN+rVV10's value. RPBE, without dispersion, has the same sign as r²SCAN+rVV10."}, {"quantity": "energy of the whole removal from this site by that reagent", "definition": "[the starting surface] + 3 Si(CH₃)₃(OCH₃) → [the surface without its Y atom and 3 F] + Y(OCH₃)₃ + 3 SiF(CH₃)₃", "eV": {"r²SCAN+rVV10": 6.7, "HSE06-D3(BJ)": 6.1, "rev-vdW-DF2": 5.78, "RPBE": 3.53, "ωB97M-V": 6.84}, "agreement": "The 4 methods with dispersion agree on the sign, and span 1.06 eV, or 16% of r²SCAN+rVV10's value. RPBE, without dispersion, has the same sign as r²SCAN+rVV10."}], "notes": ["In the search for the surface with 3 OCH₃ on its Y atom and 3 F fewer, the learned potential met a form 0.35 eV below its own lowest, in which a ligand was no longer bonded to the reacting atom, and which DFT didn't calculate. That form was passed over, so the state may be metastable."], "states": {"about": "All of these are r²SCAN+rVV10's, unless a key names another method. An atom's number is its place in the cell, and a bonded neighbour is any atom within about 1.3 times the sum of the covalent radii. A slab's gap and edges are those of the whole thin slab at its k-points, surface states and underside included, so they aren't the material's own. Where a molecule has no bound empty level, its LUMO is a state of its box. The dipole is the whole cell's, and is positive where its positive end is on top. Numbers differ from state to state. Positions are those of the reacting atom, its ligands and their bonded neighbours, or of the atoms around a vacancy, with the vacuum along +z.", "each": [{"state": "the starting surface", "formula": "Y₃₆F₁₀₈", "bonded_neighbours_Å": {"Y27": "8 F at 2.22 to 2.46"}, "bonds_that_tie_it_to_the_surface_Å": {"Y27": [2.22, 2.22, 2.26, 2.27, 2.28, 2.32, 2.39, 2.46]}, "bader_charges_e": {"Y27": 2.43}, "gap_eV": {"r²SCAN+rVV10": 7.86, "HSE06-D3(BJ)": 9.2}, "band_edges_from_the_vacuum_eV": {"r²SCAN+rVV10": {"highest_filled": -9.48, "lowest_empty": -1.62}, "HSE06-D3(BJ)": {"highest_filled": -10.58, "lowest_empty": -1.39}}, "dipole_e_Å": 0.01, "positions_Å": "Y27 10.50 5.57 14.11; F57 12.57 6.51 14.15; F61 10.30 7.43 12.80; F67 8.23 6.51 14.16; F95 11.31 3.32 14.16; F101 11.38 5.33 11.98; F102 9.23 4.24 12.80; F124 10.25 7.39 15.37; F128 9.29 4.20 15.37"}, {"state": "the surface with 2 OCH₃ on its Y atom and 2 F fewer", "formula": "Y₃₆C₂H₆O₂F₁₀₆", "other_starts_relaxed_by_dft_lie_higher_by_eV": [0.06, 0.31, 0.32], "bonded_neighbours_Å": {"Y27": "F102 2.27, F57 2.29, F61 2.29, F101 2.34, F95 2.39, F67 2.45, O148 2.27, O143 2.29"}, "bonds_that_tie_it_to_the_surface_Å": {"Y27": [2.27, 2.29, 2.29, 2.34, 2.39, 2.45]}, "ligands'_bonds_to_metal_atoms_Å": ["OCH₃: O143–Y11 2.26, O143–Y27 2.29", "OCH₃: O148–Y27 2.27, O148–Y28 2.27"], "rise_from_its_starting_place_Å": 0.02, "bader_charges_e": {"Y27": 2.38, "O143": -1.28, "O148": -1.28, "sum over the ligands": -1.47}, "gap_eV": {"r²SCAN+rVV10": 5.63, "HSE06-D3(BJ)": 6.67}, "dipole_e_Å": 0.32}, {"state": "the surface with 3 OCH₃ on its Y atom and 3 F fewer", "formula": "Y₃₆C₃H₉O₃F₁₀₅", "other_starts_relaxed_by_dft_lie_higher_by_eV": [0.12, 0.15, 0.33], "bonded_neighbours_Å": {"Y27": "F125 2.27, F57 2.30, F61 2.30, F100 2.36, F67 2.44, O142 2.28, O147 2.31, O152 2.45"}, "bonds_that_tie_it_to_the_surface_Å": {"Y27": [2.27, 2.3, 2.3, 2.36, 2.44]}, "ligands'_bonds_to_metal_atoms_Å": ["OCH₃: O142–Y11 2.27, O142–Y27 2.28", "OCH₃: O147–Y27 2.31, O147–Y28 2.29", "OCH₃: O152–Y25 2.33, O152–Y27 2.45, O152–Y28 2.57"], "rise_from_its_starting_place_Å": 0.04, "bader_charges_e": {"Y27": 2.37, "O142": -1.28, "O147": -1.29, "O152": -1.26, "sum over the ligands": -2.21}, "gap_eV": {"r²SCAN+rVV10": 5.53, "HSE06-D3(BJ)": 6.58}, "band_edges_from_the_vacuum_eV": {"r²SCAN+rVV10": {"highest_filled": -6.76, "lowest_empty": -1.23}, "HSE06-D3(BJ)": {"highest_filled": -7.58, "lowest_empty": -1.0}}, "dipole_e_Å": 0.44, "positions_Å": "Y11 9.03 8.75 14.11; Y25 13.40 2.42 14.14; Y27 10.46 5.57 14.15; Y28 8.98 2.36 14.14; F57 12.56 6.52 14.20; F61 10.32 7.44 12.81; F67 8.23 6.56 14.06; F100 11.38 5.32 11.99; F125 9.31 4.16 12.81; O142 10.14 7.37 15.52; C143 10.99 7.78 16.57; H144 11.04 8.88 16.63; H145 10.62 7.42 17.54; H146 12.01 7.39 16.45; O147 9.01 4.28 15.40; C148 8.20 4.69 16.47; H149 8.00 5.77 16.44; H150 7.23 4.15 16.48; H151 8.67 4.48 17.44; O152 11.32 3.33 14.64; C153 11.45 3.26 16.07; H154 12.27 2.60 16.38; H155 11.69 4.24 16.50; H156 10.56 2.87 16.55"}, {"state": "CH₃OH", "formula": "CH₄O", "bonded_neighbours_Å": {"H1": "O2 0.96"}, "bader_charges_e": {"H1": 0.56, "O2": -1.11}}, {"state": "HF", "formula": "HF", "bonded_neighbours_Å": {"H1": "F2 0.92"}, "bader_charges_e": {"H1": 0.72, "F2": -0.72}}, {"state": "the surface without its Y atom and 3 F", "formula": "Y₃₅F₁₀₅", "other_starts_relaxed_by_dft_lie_higher_by_eV": [0.08, 0.15], "bonded_neighbours_Å": {"F100": "Y27 2.15, Y29 2.22", "F60": "Y11 2.14, Y12 2.28", "F99": "Y12 2.16, Y26 2.18", "F124": "Y11 2.20, Y30 2.24", "F93": "Y25 2.17, Y27 2.21", "Y27": "F100 2.15, F96 2.20, F93 2.21, F103 2.22, F107 2.28, F125 2.28, F102 2.41", "Y11": "F60 2.14, F124 2.20, F70 2.23, F121 2.24, F64 2.25, F66 2.28, F57 2.48", "F56": "Y8 2.17, Y34 2.24"}, "gap_eV": {"r²SCAN+rVV10": 7.24, "HSE06-D3(BJ)": 8.47}, "dipole_e_Å": 0.33, "positions_Å": "Y11 9.01 8.77 13.99; Y27 9.16 2.35 14.03; F56 13.67 7.05 15.16; F60 10.40 7.58 12.88; F93 11.24 2.96 14.44; F99 11.41 5.34 11.85; F100 9.31 4.11 12.81; F124 8.19 6.81 14.54"}, {"state": "Y(OCH₃)₃", "formula": "YC₃H₉O₃", "bonded_neighbours_Å": {"Y1": "O2 2.03, O12 2.03, O7 2.03"}, "bader_charges_e": {"Y1": 2.23, "O2": -1.31, "O7": -1.31, "O12": -1.31}, "homo_lumo_gap_eV": {"r²SCAN+rVV10": 4.2, "HSE06-D3(BJ)": 4.97}, "positions_Å": "Y1 8.10 9.60 9.79; O2 8.16 8.33 8.21; C3 8.20 7.45 7.13; H4 7.91 6.44 7.43; H5 7.51 7.77 6.33; H6 9.20 7.40 6.70; O7 8.68 11.54 9.56; C8 9.09 12.86 9.38; H9 9.46 13.03 8.36; H10 8.26 13.55 9.56; H11 9.90 13.12 10.08; O12 7.53 8.93 11.62; C13 7.15 8.46 12.87; H14 7.76 8.91 13.67; H15 6.10 8.70 13.09; H16 7.27 7.37 12.95"}, {"state": "YF₃", "formula": "YF₃", "bonded_neighbours_Å": {"Y1": "F2 1.99, F4 1.99, F3 1.99"}, "bader_charges_e": {"Y1": 2.32, "F4": -0.77}}, {"state": "Si(CH₃)₃(OCH₃)", "formula": "SiC₄H₁₂O", "bonded_neighbours_Å": {"Si1": "O14 1.65, C6 1.86, C10 1.87, C2 1.87"}, "bader_charges_e": {"Si1": 3.05, "C10": -0.73, "O14": -1.42}}, {"state": "SiF(CH₃)₃", "formula": "SiC₃H₉F", "bonded_neighbours_Å": {"Si1": "F2 1.61, C11 1.86, C3 1.86, C7 1.86"}, "bader_charges_e": {"Si1": 3.06, "F2": -0.88, "C11": -0.75}}]}, "run_times": ["r²SCAN+rVV10 relaxation in our DFT code, with the learned potential PET-MAD choosing the steps, 15 runs (140 to 156 atoms): 48 to 766 s each on 16 vCPUs (AMD EPYC, Intel Xeon).", "r²SCAN+rVV10 single point in our DFT code, with a search for lower electronic states, 15 runs (140 to 156 atoms): 97 to 541 s each on 16 vCPUs (AMD EPYC, Intel Xeon, Intel Xeon 6975P-C).", "search for low forms with the learned potential PET-MAD and D3(BJ), 9 runs (140 to 156 atoms): 1,602 to 5,103 s each on 16 vCPUs (AMD EPYC, Intel Xeon).", "search for low forms with the learned potential PET-MAD and D3(BJ) (144 atoms): 2,673 s on 32 vCPUs (AMD EPYC).", "rev-vdW-DF2 single point in our DFT code, with a search for lower electronic states, 5 runs (140 to 156 atoms): 47 to 583 s each on 16 vCPUs (AMD EPYC, Intel Xeon).", "RPBE single point in our DFT code, with a search for lower electronic states, 5 runs (140 to 156 atoms): 35 to 508 s each on 16 vCPUs (AMD EPYC, Intel Xeon).", "HSE06-D3(BJ) single point in our DFT code, with a search for lower electronic states, 2 runs (140 to 144 atoms): 19 to 22 s each on one H200.", "ωB97M-V single point in our DFT code, with a search for lower electronic states, 2 runs (140 to 144 atoms): 54 s each on one H200.", "HSE06-D3(BJ) single point in our DFT code, with a search for lower electronic states, 3 runs (140 to 156 atoms): 21 to 33 s each on one H100.", "ωB97M-V single point in our DFT code, with a search for lower electronic states, 3 runs (140 to 156 atoms): 56 to 95 s each on one H100.", "search for a molecule's low forms with the learned potential OrbMol-v2, 6 runs (2 to 18 atoms): 9 to 56 s each on 8 vCPUs (AMD EPYC, Intel Xeon).", "r²SCAN+rVV10 relaxation of a molecule in our DFT code, with the learned potential OrbMol-v2 choosing the steps, 6 runs (2 to 18 atoms): 12 to 95 s each on 16 vCPUs (AMD EPYC, Intel Xeon).", "r²SCAN+rVV10 single point of a molecule in our DFT code, with a search for lower electronic states, 5 runs (2 to 18 atoms): 32 to 57 s each on 8 vCPUs (AMD EPYC).", "rev-vdW-DF2 single point of a molecule in our DFT code, with a search for lower electronic states, 5 runs (2 to 18 atoms): 18 to 36 s each on 8 vCPUs (AMD EPYC).", "RPBE single point of a molecule in our DFT code, with a search for lower electronic states, 5 runs (2 to 18 atoms): 9 to 18 s each on 8 vCPUs (AMD EPYC).", "HSE06-D3(BJ) single point of a molecule in our DFT code, with a search for lower electronic states, 4 runs (2 to 14 atoms): 19 to 38 s each on 8 vCPUs (AMD EPYC).", "ωB97M-V single point of a molecule in our DFT code, with a search for lower electronic states, 3 runs (2 to 6 atoms): 66 to 103 s each on 8 vCPUs (AMD EPYC).", "r²SCAN+rVV10 single point of a molecule in our DFT code, with a search for lower electronic states (16 atoms): 92 s on 16 vCPUs (Intel Xeon).", "rev-vdW-DF2 single point of a molecule in our DFT code, with a search for lower electronic states (16 atoms): 100 s on 16 vCPUs (Intel Xeon).", "RPBE single point of a molecule in our DFT code, with a search for lower electronic states (16 atoms): 37 s on 16 vCPUs (Intel Xeon).", "HSE06-D3(BJ) single point of a molecule in our DFT code, with a search for lower electronic states (16 atoms): 88 s on 16 vCPUs (Intel Xeon).", "ωB97M-V single point of a molecule in our DFT code, with a search for lower electronic states (16 atoms): 138 s on 16 vCPUs (AMD EPYC).", "HSE06-D3(BJ) single point of a molecule in our DFT code, with a search for lower electronic states (18 atoms): 10 s on one H200.", "ωB97M-V single point of a molecule in our DFT code, with a search for lower electronic states, 2 runs (14 to 18 atoms): 18 to 20 s each on one H200.", "a run of our DFT code that needed more memory (14 atoms): 55 s on 8 vCPUs (AMD EPYC).", "r²SCAN+rVV10 single point of the bulk crystal in our DFT code, with a search for lower electronic states (16 atoms): 11 s on 16 vCPUs (AMD EPYC).", "rev-vdW-DF2 single point of the bulk crystal in our DFT code, with a search for lower electronic states (16 atoms): 7 s on 16 vCPUs (AMD EPYC).", "RPBE single point of the bulk crystal in our DFT code, with a search for lower electronic states (16 atoms): 6 s on 16 vCPUs (AMD EPYC).", "HSE06-D3(BJ) single point of the bulk crystal in our DFT code, with a search for lower electronic states (16 atoms): 19 s on one H100.", "ωB97M-V single point of the bulk crystal in our DFT code, with a search for lower electronic states (16 atoms): 21 s on one H100."]}